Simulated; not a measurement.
{"formula": "BaCuRuO5", "space_group": "C2/c", "property": "orbital make-up of the electronic states", "method": {"name": "r²SCAN+U (U = 3 eV on Cu), with Löwdin's projections of the states", "program": "our DFT code", "known_error": "In our tests on eleven compounds of Cr to Ni, VASP's U, which acts on other orbitals than our DFT code's, gave the d states 1 to 9 points more of the valence edge, in one made the lowest empty state another band's, and moved the d states' centre up by up to 0.4 eV and the anion's p down by up to 0.6 in the five where those were compared, while another choice of orbitals often changes a share by 10 to 60% of itself."}, "notes": ["Our DFT code projects the states on free atoms' orbitals, made orthogonal by Löwdin's method, and our own script averages over energy, so counts and shares are approximate.", "A shell's centre is the mean energy of the middle 80% of its filled states, over all its element's atoms, and its marks are the means around their 10% and 90% points. Its count includes its share of the bonds, so a formally empty shell has one too.", "What a shell has below the lowest energy that is counted, as in the 2s bands of N, O and F, is left out, so its count can be short.", "Energies are from the Fermi level, and states are counted down to −12 eV, or −17 for Ba 5p. A shell may have gaps between its marks, so its centre is a mean and needn't be a level. Weight in a distant band can pull a mark far out, and the centre too.", "The U lowers the filled states of the shell that it acts on and raises the empty ones, so these figures depend on its size.", "Densities of states are of both spins, and are converged to about 5%, except beside narrow peaks and in dips. Those at the Fermi level are averaged over about 0.1 eV, so beside a steep edge they take in its tail.", "The rest of the states lies in shells that aren't named, such as most elements' outer s, or in no orbital, as between the atoms. Most metals' empty p shells aren't projected on, so their neighbours' counts and shares take in part of that weight.", "The empty d shell of Ba is projected on for the shares, and not for the counts.", "The d shell of Ba is wide enough to take in part of the neighbours' states, so its weight at the Fermi level can be too high.", "These states are calculated without spin–orbit coupling, which would split Ba 5p.", "The remaining notes are on the crystal's structure and ground state.", "r²SCAN+U can choose the wrong magnetic order, or give one to a crystal that really has none."], "caution": "The crystal's structure or ground state is in some doubt; see the notes after the results.", "structure": {"cell": {"a": 6.476, "b": 9.521, "c": 7.297, "beta": 107.35}, "sites": [["Ba", "4e", 0, 0.3382, 0.25], ["Cu", "4e", 0, 0.6882, 0.25], ["Ru", "4a", 0, 0, 0], ["O", "4e", 0, 0.0586, 0.25], ["O", "8f", 0.0811, 0.1857, 0.5868], ["O", "8f", 0.2035, 0.4426, 0.9382]], "relaxed_in": "r²SCAN+U (U = 3 eV on Cu)", "starting_structure": "a calculated one from the Alexandria database"}, "values": {"filled_shells": {"Ba 5p": {"electrons_per_atom": 5.9, "centre_eV": -10.88, "lower_mark_eV": -11.1, "upper_mark_eV": -9.0}, "Cu 3d": {"electrons_per_atom": 9.2, "centre_eV": -3.84, "lower_mark_eV": -5.8, "upper_mark_eV": -1.6}, "Ru 4d": {"electrons_per_atom": 5.5, "centre_eV": -4.94, "lower_mark_eV": -7.1, "upper_mark_eV": -0.9}, "O 2p": {"electrons_per_atom": 5.0, "centre_eV": -3.25, "lower_mark_eV": -6.4, "upper_mark_eV": -1.1}}, "states_at_the_fermi_level_per_eV_per_atom": 0.32, "mean_states_per_eV_per_atom_in_ranges_from_the_fermi_level": {"−1.5 to 0 eV": 0.58, "−0.3 to 0 eV": 0.28, "0 to 0.3 eV": 0.37, "0 to 1.5 eV": 0.42}, "shares_at_the_fermi_level_percent": {"O 2p": 52, "Ru 4d": 37, "Cu 3d": 5, "Ba 5d": 2, "the rest": 4}, "states_at_the_fermi_level_per_eV_per_atom_of_its_element": {"Ba 5d": 0.046, "Cu 3d": 0.13, "Ru 4d": 0.93, "O 2p": 0.26}}, "ground_state": {"method": "r²SCAN+U", "program": "our DFT code", "energy_above_hull_meV_per_atom": 120, "magnetic_order": "antiferromagnetic", "kind_of_order_is_decided_in_this_method": false}, "notes_on_the_results": {"notes": ["Within 1.5 eV of the Fermi level the density of states, per eV and atom and averaged over about 0.1 eV, is highest (1.09) at the lower end of that range. Within 1.5 eV of the Fermi level it is lowest (0.075) at the upper end of that range.", "The remaining notes are on the crystal's structure and ground state.", "The magnetic order is undecided, since the lowest states are too close to rank with confidence.", "The electrons with a U may settle in several states, and this is the lowest that a search found in this cell.", "The crystal comes out as a metal with its U, which suits insulators: a U favours moments, and an order of charges or orbitals that would open a gap can be missed.", "The ground state leaves out spin–orbit coupling, which is strong on Ru, and can change or remove the moments, and with them the order and any gap."]}, "run_times": {"this_property": ["Our DFT code, r²SCAN+U single point with density of states, 2 runs (32 atoms, 120 k-points, 770-point k-mesh for the density of states, spin-polarised): 2.7 to 3.5 min each on 16 vCPUs (AMD EPYC).", "Of these, the runs added for the analysis of the shells (methods run: r²SCAN+U) used 56 vCPU-minutes.", "Of these, the runs added for the analysis of the Fermi level (methods run: r²SCAN+U) used 44 vCPU-minutes.", "A calculation may also rest on runs that weren't added for it."]}}